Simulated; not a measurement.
{"formula": "IrSb3", "space_group": "Im-3", "property": "the gap in a hybrid whose share of exact exchange follows the crystal's screening", "method": {"name": "a dielectric-dependent hybrid, starting from the crystal as relaxed in r²SCAN", "program": "dft", "run_in": "DD-r²SCANH", "by_quantity": ["band gap: DD-r²SCANH; without spin–orbit coupling, which may invert its bands"], "in_general": "DD-r²SCANH is r²SCAN with a share 1/ε∞ of exact exchange at every range. Elements beyond Ni bring spin–orbit coupling, except beside some lanthanides. Zero-point motion, narrowing wide gaps by up to 1 eV, is omitted. Allowing for both, over 39 solids (Riemelmoser et al., 2026, Nat. Commun. 17, 8323) its mean error was 0.1 eV for gaps under 4.5 eV and 0.4 above. HSE06 rivals it only below 2 eV. The DFT code gives the permittivity and the levels, and our own scripts find the band edges among them.", "caveats": ["This hybrid has no fitted number, but its authors chose r²SCAN as its base by agreement with measured band gaps, and this crystal may have been among those compared."]}, "notes": ["The DFT code calculated the crystal as relaxed in r²SCAN, with no atom moved, in the dielectric-dependent hybrid DD-r²SCANH, which here is r²SCAN with 5.1% exact exchange at every range.", "That share is the inverse of the electronic permittivity, which by perturbation theory in r²SCAN is 19.5."], "caution": "Some of these results are doubtful; see the notes after them.", "values": {"band_gap_by_DD-r²SCANH_in_eV": null, "excess_of_the_least_direct_gap_over_the_band_gap_by_DD-r²SCANH_in_eV": null, "electronic_permittivity_by_r²SCAN": 19.53}, "structure": {"cell": {"a": 9.327}, "sites": [["Ir", "8c", 0.25, 0.25, 0.25], ["Sb", "24g", 0, 0.1534, 0.3397]], "relaxed_in": "r²SCAN", "starting_structure": "a measured one from the Crystallography Open Database"}, "notes_on_the_results": {"notes": ["Band gap in DD-r²SCANH, without spin–orbit coupling: 0.55 eV, direct, at Γ.", "The gap with the coupling isn't given. With the coupling, r²SCAN's gap is 0.37 eV, but it may be one between inverted bands, which this hybrid would misjudge. In an ordinary gap the coupling makes about the same change in r²SCAN and in the hybrid, and that couldn't be shown here."], "on_the_method": {"caveats": ["The gap with the coupling isn't given. With the coupling, r²SCAN's gap is 0.37 eV, but it may be one between inverted bands, which this hybrid would misjudge."]}}, "run_times": {"this_calculation": ["r²SCAN DFPT permittivity and Born charges with their ground state (16 atoms, 5×5×5 k-mesh, 9×9×9 k-mesh for the density and further k-points of its own for the field's response): 77 s on 16 vCPUs (AMD EPYC).", "r²SCAN-based global hybrid single point (16 atoms, 32 k-points): 32 s on 16 vCPUs (AMD EPYC).", "r²SCAN-based global hybrid single point with band energies (16 atoms, 32 k-points, bands at 1 k-point): 44 s on 16 vCPUs (AMD EPYC).", "Together these used 41 vCPU-minutes."]}}